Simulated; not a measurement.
{"material": "amorphous SiO₂/largely crystalline HfO₂ with an oxide layer of 50% Ce and 50% Ti", "family": "dipole layers between amorphous silica and largely crystalline hafnia", "design": {"dopant": "Ti", "codopant": "Ce", "share": 50}, "added_cations_1e14_per_cm2": {"Ce": 3.63, "Ti": 3.63}, "method": "Learned potentials made this structure. NEP89 quenched the two films, and PET-MAD relaxed them, and then, with every mass set to 25 u, melted the middle of the stack at 5000 K, held it at 3200 K for 4.5 ps, cooled it to 1400 K in 9 ps and then to 100 K, and relaxed it. r²SCAN at 500 eV (PAW, Γ point, dipole correction) then relaxed it for up to 12 steps, towards 0.12 eV/Å. Atoms tagged 0 stayed where the potentials put them, and those tagged 2 moved as one body. The undoped stacks' and crystalline oxides' values were calculated beforehand in the DFT code, with the same PAW files. A threshold shift is the vacuum step of a blank, which is the same stack with a layer of HfO₂, less this stack's.", "check_against_measurements": "This method missed its check: for six elements, differences between mean shifts were 0.32 V off, where 0.25 was allowed and predicting no change gives 0.44. That supports a large change's direction, and not its size. The other quantities are unchecked. No measured shift was compared for Ce. Measured with Ti alone, in other stacks: about +0.25 V for 1 nm of its oxide (Maeng et al., Applied Physics Letters 96, 082905, 2010).", "limits": "There is no silicon channel, gate metal or fixed charge, and the layer was put at the interface by hand. The potentials have no explicit long-range electrostatics. PET-MAD's energies favour large dipoles more than r²SCAN's do, so it probably exaggerates differences between layers. The slab's free faces can set its gap. The melt's height is fixed by an assumed volume for each oxide, which the added thickness mostly repeats.", "note": "This is one small glass. Its step scatters from glass to glass by 0.6 to 1.2 V, depending on the layer, so only the mean of many is a prediction. A state's shares are as the DFT code divides it among the atoms, and another division would give other shares.", "zero_of_the_shifts": "The blank only adds HfO₂ to HfO₂, which should shift nothing, yet its vacuum step lies 0.26 ± 0.05 V from that of the stack with no layer, for an unknown cause. So the zero of these shifts is unsure by about that much, and those from the blank were mostly more negative than the measured ones.", "threshold_shift_of_all_cells_V": {"mean": -0.348, "standard_error": 0.055, "cells": 124, "mean_from_the_stack_with_no_layer": -0.085}, "r2SCAN": {"vacuum_step_hafnia_less_silica_eV": -1.297, "slab_gap_eV": 1.049, "highest_filled_state_shares": {"Si": 0.0, "O": 0.94, "Hf": 0.06, "Ce": 0.0, "Ti": 0.0}, "lowest_empty_state_shares": {"Si": 0.0, "O": 0.03, "Hf": 0.0, "Ce": 0.96, "Ti": 0.0}, "threshold_shift_V": 0.136, "largest_force_left_eV_per_angstrom": 0.313, "dopants": {"Ce": {"effective_coordination_number": 4.8, "oxygen_bond_angstrom": 2.217, "share_of_its_oxygens_on_Si": 0.28, "share_of_its_oxygens_on_Hf": 0.44}, "Ti": {"effective_coordination_number": 4.47, "oxygen_bond_angstrom": 1.895, "share_of_its_oxygens_on_Si": 0.17, "share_of_its_oxygens_on_Hf": 0.56}}, "Si_O_Si_bridges": 44, "oxygens_on_one_Si": 8, "O_O_bonds": 0}, "structure_from_the_learned_potentials": {"cell_angstrom": [10.5, 10.5, 30.0], "elements": "Si Si O O Si O Si O Si Si O O O O O O Si O O Si O O Si O O O O O Si O O O O Si O O Si Si O O Si O Si Si O O Si Si O O O O O O Si O O O O O O O Si O O Si O Si Si O O Si O O O O O O Hf O Hf O O O Hf O O O O O O O Hf O O Hf O O O Hf O Hf Hf Hf Hf O Hf O Hf Hf O Hf O O O O O Hf O O Hf Hf O O Hf Hf O O O O O O O O O Hf Hf O O O Hf O Hf Hf O Ce Ti O O O O O O Ti O O O Ce Ce O Ce O O O Ti O Ti O", "tags": "010100001110000111011110010011111110011000011100010101100011100111101110222111122111211111221222111121221221211221212112212121111211122211211112111111111111111111111111", "positions_angstrom": [[4.026, 0.804, 6.416], [8.985, 4.392, 10.72], [7.85, 9.579, 5.57], [8.192, 5.725, 10.208], [6.425, 9.243, 6.328], [7.815, 1.216, 8.784], [9.622, 6.257, 6.245], [5.628, 2.714, 9.063], [4.859, 7.81, 10.969], [2.724, 2.574, 10.864], [1.948, 5.626, 11.91], [0.784, 2.546, 5.725], [5.471, 4.987, 5.776], [0.204, 5.222, 5.545], [9.85, 6.064, 7.864], [6.25, 7.502, 10.181], [6.932, 2.074, 9.857], [2.088, 9.956, 9.88], [6.724, 6.075, 7.837], [6.782, 6.136, 9.489], [7.943, 3.145, 10.589], [3.523, 3.893, 10.394], [0.969, 4.427, 12.537], [9.876, 7.841, 5.898], [8.093, 5.905, 5.736], [4.722, 9.438, 10.982], [2.8, 4.302, 5.664], [1.184, 4.244, 7.738], [7.861, 7.784, 13.73], [6.304, 1.087, 10.972], [1.297, 6.407, 9.501], [2.017, 1.991, 9.542], [8.79, 8.28, 14.968], [4.727, 4.029, 9.335], [5.721, 5.057, 10.02], [3.598, 0.368, 7.95], [8.024, 10.09, 8.694], [2.236, 6.754, 10.746], [4.568, 7.187, 12.446], [4.524, 2.376, 6.26], [1.084, 0.961, 6.028], [5.212, 10.276, 5.944], [9.383, 9.387, 6.14], [8.912, 9.569, 11.595], [9.868, 4.513, 12.121], [3.8, 1.494, 11.359], [1.238, 4.073, 6.126], [2.177, 0.593, 8.738], [4.113, 4.438, 7.917], [6.552, 8.716, 13.793], [6.049, 7.687, 5.929], [3.68, 7.056, 10.091], [2.629, 0.649, 5.548], [8.148, 9.513, 10.171], [5.455, 9.707, 14.395], [6.734, 9.429, 7.93], [9.28, 9.691, 7.745], [1.032, 0.646, 7.616], [8.522, 0.348, 12.5], [10.238, 4.214, 9.718], [1.903, 8.066, 11.64], [10.432, 10.447, 5.447], [4.257, 4.004, 6.36], [2.121, 6.154, 16.234], [6.612, 3.049, 16.466], [1.533, 9.645, 11.391], [10.454, 9.74, 11.212], [0.467, 5.274, 8.758], [4.978, 0.414, 11.61], [8.637, 8.168, 12.348], [2.056, 10.472, 12.66], [6.55, 6.152, 6.243], [5.428, 9.768, 23.741], [7.894, 8.348, 22.399], [2.879, 9.891, 23.854], [9.47, 3.094, 16.61], [1.716, 2.987, 16.415], [0.159, 1.168, 21.844], [2.468, 3.088, 18.401], [10.402, 9.919, 23.897], [9.73, 1.345, 23.544], [3.393, 0.263, 16.384], [0.138, 8.189, 21.849], [6.589, 6.225, 20.107], [9.497, 4.682, 23.412], [7.543, 6.216, 13.818], [1.322, 8.074, 14.314], [9.276, 6.539, 19.966], [9.011, 8.267, 18.032], [0.137, 4.78, 21.766], [2.99, 6.549, 23.782], [7.918, 4.496, 22.228], [5.168, 1.496, 19.661], [0.494, 3.008, 23.691], [8.363, 6.374, 23.872], [6.65, 9.953, 22.171], [4.092, 8.848, 14.679], [3.594, 8.208, 17.954], [5.349, 4.873, 21.825], [2.54, 6.489, 18.386], [5.458, 1.292, 21.936], [4.894, 8.454, 19.56], [4.133, 8.231, 23.293], [1.823, 3.004, 22.165], [7.774, 9.937, 18.59], [2.646, 8.258, 21.878], [1.535, 9.954, 22.248], [6.479, 8.344, 18.365], [4.185, 1.045, 23.545], [10.473, 1.144, 19.751], [1.018, 4.776, 18.168], [9.555, 8.024, 23.449], [0.303, 6.434, 23.753], [5.33, 8.305, 21.619], [2.724, 4.796, 21.938], [1.32, 6.575, 20.07], [5.711, 1.735, 24.553], [4.998, 4.741, 19.837], [6.443, 10.168, 20.183], [8.581, 2.954, 24.253], [6.859, 6.323, 22.355], [10.158, 4.641, 19.708], [7.969, 0.864, 22.824], [1.206, 3.027, 20.134], [4.253, 4.932, 23.447], [7.73, 6.6, 18.478], [6.973, 6.001, 16.743], [9.154, 9.921, 20.072], [8.534, 4.716, 18.411], [3.41, 3.009, 23.616], [1.236, 9.872, 20.137], [4.015, 6.626, 19.854], [9.23, 0.912, 18.025], [5.482, 6.761, 23.729], [2.663, 1.14, 22.024], [1.617, 6.458, 22.184], [7.938, 2.746, 18.079], [5.948, 0.116, 15.628], [5.942, 4.287, 24.233], [3.856, 3.001, 20.202], [2.426, 9.957, 17.897], [3.95, 10.294, 19.376], [10.408, 8.222, 19.699], [6.771, 2.802, 23.314], [0.226, 1.732, 14.417], [3.049, 7.136, 13.982], [0.964, 4.695, 16.026], [6.362, 3.267, 19.439], [1.433, 1.244, 18.367], [4.22, 2.087, 17.893], [1.662, 3.028, 12.01], [1.122, 8.201, 18.034], [1.182, 4.612, 14.12], [10.217, 1.379, 16.295], [8.111, 3.05, 13.902], [9.207, 2.764, 19.819], [3.664, 4.772, 18.233], [2.456, 0.962, 14.605], [7.872, 4.722, 15.357], [0.874, 10.281, 16.274], [0.024, 7.999, 15.999], [5.056, 0.273, 13.21], [4.175, 2.275, 14.968], [9.928, 5.763, 15.953], [8.94, 1.498, 13.865], [8.727, 0.718, 15.497], [5.213, 1.724, 16.291], [6.623, 1.06, 18.147]]}, "structure_after_r2SCAN": {"cell_angstrom": [10.5, 10.5, 30.0], "elements": "Si Si O O Si O Si O Si Si O O O O O O Si O O Si O O Si O O O O O Si O O O O Si O O Si Si O O Si O Si Si O O Si Si O O O O O O Si O O O O O O O Si O O Si O Si Si O O Si O O O O O O Hf O Hf O O O Hf O O O O O O O Hf O O Hf O O O Hf O Hf Hf Hf Hf O Hf O Hf Hf O Hf O O O O O Hf O O Hf Hf O O Hf Hf O O O O O O O O O Hf Hf O O O Hf O Hf Hf O Ce Ti O O O O O O Ti O O O Ce Ce O Ce O O O Ti O Ti O", "tags": "010100001110000111011110010011111110011000011100010101100011100111101110222111122111211111221222111121221221211221212112212121111211122211211112111111111111111111111111", "positions_angstrom": [[4.026, 0.804, 6.416], [8.978, 4.406, 10.715], [7.85, 9.579, 5.57], [8.188, 5.738, 10.204], [6.425, 9.243, 6.328], [7.815, 1.216, 8.784], [9.622, 6.257, 6.245], [5.628, 2.714, 9.063], [4.844, 7.818, 10.933], [2.769, 2.525, 10.945], [1.946, 5.618, 11.898], [0.784, 2.546, 5.725], [5.471, 4.987, 5.776], [0.204, 5.222, 5.545], [9.85, 6.064, 7.864], [6.23, 7.512, 10.153], [6.942, 2.088, 9.837], [1.923, 9.912, 9.827], [6.724, 6.075, 7.837], [6.776, 6.141, 9.482], [7.945, 3.157, 10.571], [3.571, 3.838, 10.446], [0.954, 4.419, 12.518], [9.876, 7.841, 5.898], [8.093, 5.905, 5.736], [4.686, 9.446, 10.977], [2.8, 4.302, 5.664], [1.184, 4.244, 7.738], [7.606, 7.572, 13.737], [6.326, 1.09, 10.933], [1.302, 6.41, 9.492], [2.094, 1.952, 9.6], [8.701, 8.092, 14.823], [4.729, 4.023, 9.339], [5.718, 5.063, 10.02], [3.598, 0.368, 7.95], [8.024, 10.09, 8.694], [2.269, 6.72, 10.716], [4.521, 7.187, 12.416], [4.524, 2.376, 6.26], [1.084, 0.961, 6.028], [5.212, 10.276, 5.944], [9.383, 9.387, 6.14], [8.786, 9.4, 11.606], [9.858, 4.53, 12.12], [3.816, 1.447, 11.533], [1.238, 4.073, 6.126], [2.177, 0.593, 8.738], [4.113, 4.438, 7.917], [6.262, 8.347, 14.182], [6.049, 7.687, 5.929], [3.697, 7.032, 10.042], [2.629, 0.649, 5.548], [8.091, 9.516, 10.163], [5.372, 9.658, 14.419], [6.734, 9.429, 7.93], [9.28, 9.691, 7.745], [1.032, 0.646, 7.616], [8.627, 0.203, 12.534], [10.243, 4.225, 9.727], [2.014, 8.037, 11.641], [10.432, 10.447, 5.447], [4.257, 4.004, 6.36], [1.828, 6.202, 16.272], [6.257, 2.901, 16.458], [1.396, 9.53, 11.323], [10.336, 9.215, 11.242], [0.467, 5.274, 8.758], [5.054, 0.398, 11.625], [8.143, 8.094, 12.299], [1.8, 10.485, 12.536], [6.55, 6.152, 6.243], [5.013, 9.686, 23.749], [7.479, 8.267, 22.407], [2.464, 9.81, 23.862], [9.13, 2.952, 16.69], [1.378, 2.975, 16.462], [-0.266, 1.074, 21.849], [2.09, 3.025, 18.435], [9.986, 9.837, 23.906], [9.315, 1.263, 23.553], [3.169, 0.059, 16.582], [-0.283, 8.119, 21.851], [6.191, 6.122, 20.062], [9.082, 4.6, 23.42], [7.402, 5.985, 13.746], [1.3, 8.183, 14.341], [8.863, 6.444, 19.941], [8.637, 8.171, 17.99], [-0.28, 4.687, 21.761], [2.575, 6.467, 23.79], [7.503, 4.415, 22.236], [4.759, 1.411, 19.7], [0.079, 2.926, 23.699], [7.948, 6.292, 23.88], [6.235, 9.871, 22.18], [3.804, 9.116, 14.416], [3.208, 8.133, 18.014], [4.952, 4.788, 21.838], [2.163, 6.409, 18.457], [5.043, 1.211, 21.944], [4.527, 8.37, 19.587], [3.718, 8.149, 23.301], [1.408, 2.922, 22.174], [7.375, 9.832, 18.56], [2.231, 8.176, 21.887], [1.12, 9.873, 22.256], [6.084, 8.236, 18.358], [3.77, 0.963, 23.553], [10.023, 1.062, 19.751], [0.666, 4.737, 18.202], [9.14, 7.942, 23.458], [-0.112, 6.352, 23.762], [4.929, 8.204, 21.639], [2.308, 4.714, 21.946], [0.907, 6.503, 20.11], [5.296, 1.653, 24.561], [4.617, 4.66, 19.859], [6.042, 10.045, 20.183], [8.166, 2.872, 24.262], [6.444, 6.241, 22.363], [9.757, 4.555, 19.694], [7.554, 0.782, 22.832], [0.804, 2.9, 20.128], [3.838, 4.85, 23.455], [7.344, 6.511, 18.416], [6.669, 5.924, 16.648], [8.738, 9.808, 20.07], [8.154, 4.615, 18.368], [2.994, 2.927, 23.624], [0.84, 9.827, 20.096], [3.62, 6.544, 19.901], [8.8, 0.825, 18.056], [5.067, 6.679, 23.737], [2.248, 1.058, 22.032], [1.202, 6.377, 22.192], [7.513, 2.632, 18.103], [5.743, -0.046, 15.767], [5.526, 4.206, 24.241], [3.452, 2.93, 20.238], [2.025, 9.844, 18.033], [3.541, 10.216, 19.472], [9.982, 8.12, 19.707], [6.355, 2.72, 23.322], [0.148, 1.624, 14.582], [2.931, 7.161, 13.887], [0.79, 4.698, 15.977], [5.96, 3.176, 19.447], [0.879, 1.206, 18.217], [3.813, 2.013, 17.934], [1.642, 3.03, 12.005], [0.743, 8.073, 18.091], [1.164, 4.671, 14.095], [10.094, 1.428, 16.458], [8.063, 2.918, 13.954], [8.793, 2.689, 19.847], [3.292, 4.692, 18.247], [2.2, 0.41, 14.674], [7.618, 4.54, 15.348], [0.664, 10.035, 16.307], [-0.182, 7.89, 16.003], [5.475, 0.19, 13.163], [3.85, 1.882, 14.94], [9.708, 5.613, 15.88], [8.899, 1.344, 13.956], [8.646, 0.58, 15.546], [4.846, 1.518, 16.356], [6.195, 0.961, 18.191]]}, "run_times": ["melt and quench of 2 cells with the learned potential PET-MAD, 64 runs (168 atoms): 2,435 to 5,540 s each on 4 vCPUs (AMD EPYC, Intel Xeon).", "r²SCAN relaxation, 128 runs (168 atoms): 388 to 6,854 s each on 16 vCPUs (AMD EPYC, Intel Xeon).", "HSE06 single point, 3 runs (168 atoms): 588 to 840 s each on 16 vCPUs (AMD EPYC)."]}